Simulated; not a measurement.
{"formula": "BaPtCuAl", "space_group": "R3m", "property": "electric field gradients and quadrupole couplings", "method": {"name": "r²SCAN", "program": "dft", "known_error": "These runs use's own PAW data, which differ from the ground state's."}, "notes": ["The gradients are for atoms at rest. Vzz is the tensor's principal value of largest size. A coupling is the size of eQVzz/h, for the isotope's tabulated quadrupole moment Q (Stone, IAEA, INDC(NDS)-0833, 2021).", "Spin–orbit coupling is left out, which can move the gradients at and beside Pt. In our tests it moved some heavy elements' by next to nothing, and Bi's in Bi₂Se₃ by over half.", "We haven't compared a gradient at Pt with measurement, so the known error doesn't cover it."], "caution": "Some of these results are doubtful; see the notes after them.", "values": {"sites": {"Ba": {"Vzz_1e21_V_per_m2": -18.8, "asymmetry": 0.0, "isotope": "137Ba", "quadrupole_coupling_size_MHz": 107, "highest_NQR_line_MHz": 53.7}, "Pt": {"Vzz_1e21_V_per_m2": 27.7, "asymmetry": 0.0, "Vzz_axis": "along c"}, "Cu": {"Vzz_1e21_V_per_m2": 6.6, "asymmetry": 0.0, "isotope": "63Cu", "quadrupole_coupling_size_MHz": 35.1, "highest_NQR_line_MHz": 17.6}, "Al": {"Vzz_1e21_V_per_m2": 4.56, "asymmetry": 0.0, "isotope": "27Al", "quadrupole_coupling_size_MHz": 16.2, "highest_NQR_line_MHz": 4.85}}}, "structure": {"cell": {"a": 4.364, "c": 17.084}, "sites": [["Ba", "3a", 0, 0, 0], ["Pt", "3a", 0, 0, 0.1918], ["Cu", "3a", 0, 0, 0.8133], ["Al", "3a", 0, 0, 0.5084]], "relaxed_in": "r²SCAN", "starting_structure": "a calculated one from the Alexandria database"}, "ground_state": {"method": "r²SCAN", "program": "dft", "energy_above_hull_meV_per_atom": 26, "magnetic_order": "none"}, "notes_on_the_results": {"notes": ["By Löwdin's projections in the DFT code, Pt's d orbitals hold 9.14 electrons, and dxy + dx²−y² − (dxz + dyz)/2 − dz² is −0.09, with z along the axis of Vzz. These counts move charge from anions to cations, so they compare only between sites with like neighbours, and to about 0.03 electron. A positive imbalance makes Vzz more positive, but uneven p orbitals, which aren't counted, often outweigh it.", "The gradient at Pt is what is left of large parts that cancel.", "At Ba, Cu and Al, a coarser mesh of k-points may change the gradient by up to a quarter, or by 0.04 × 10²¹ V/m² where it is small."]}, "run_times": {"this_property": ["r²SCAN single point with electric field gradients (4 atoms, 12,800 k-points): 3.3 min on 4 vCPUs (Intel Xeon).", "r²SCAN single point with electric field gradients on a coarser k-mesh as a check (4 atoms, 5,324 k-points): 42 s on 4 vCPUs (Intel Xeon).", "r²SCAN single point (4 atoms, 2,560 k-points): 40 s on 4 vCPUs (AMD EPYC).", "Together these used 19 vCPU-minutes."]}}